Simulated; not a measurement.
{"formula": "PbBiO2Cl", "space_group": "Cmcm", "property": "large polarons", "method": {"name": "r²SCAN, by Fröhlich's model and Feynman's solution of it, from the band masses, the Born charges and the vibrations at Γ", "program": "dft", "known_error": "In our tests on six simple semiconductors and halides, the electrons' coupling lay within 20% of the value that follows from measurements in five (listed by Devreese, arXiv:cond-mat/0004497) and was half of it in CuCl (whose measured phonon we took from memory), and holes, edges of d or f bands and compounds of Pb, Bi or Po weren't tested."}, "notes": ["Spin–orbit coupling is left out. Where an edge is made of the levels of Pb or Bi, other than s levels, it can change that carrier's mass severalfold, and the other values change with the mass.", "Masses are in electron masses, at the polar phonons' energy from each band edge, and α is the Fröhlich coupling. The model leaves out short-range forces, which can trap a carrier whatever its α.", "Here k is in the reciprocal vectors of the cell that is given.", "The remaining notes are on the crystal's structure and ground state.", "With spin–orbit coupling a gap in r²SCAN is usually too narrow, so it needn't be nearer the real one than the gap without."], "caution": "Some of these results are doubtful; see the notes after them.", "structure": {"cell": {"a": 5.649, "b": 12.501, "c": 5.592}, "sites": [["Pb", "4c", 0, 0.1064, 0.25], ["Bi", "4c", 0, 0.4118, 0.25], ["O", "8e", 0.2634, 0, 0], ["Cl", "4c", 0, 0.7549, 0.25]], "relaxed_in": "r²SCAN", "starting_structure": "a measured one from the Crystallography Open Database"}, "values": {"electron_frohlich_coupling": 1.82, "electron_polaron_binding_meV": 70, "electron_polaron_mass_m_e": 0.49, "hole_frohlich_coupling": null, "hole_polaron_binding_meV": null, "hole_polaron_mass_m_e": null, "mean_longitudinal_polar_phonon_meV": 38}, "ground_state": {"method": "r²SCAN", "program": "dft", "energy_above_hull_meV_per_atom": 0, "magnetic_order": "none"}, "notes_on_the_results": {"notes": ["ε∞ is 5.20 and ε₀ is 26.7, and 1/ε∞ − 1/ε₀, as a mean over directions, is 0.155. The longitudinal polar modes that screen most lie between 17 and 57 meV. One mean stands for them only roughly.", "Electrons, at Γ: the conductivity mass is 0.34, and α uses ⟨√m⟩² = 0.35. Summed over the polar modes, α is 1.82, and with a mean phonon of 37 meV the length √(ħ/2mω) is 17.0 Å. The polaron is bound by 69.8 meV, and its mass is 0.49.", "Holes, at a point near k = (0.58, 0, 0.42): the conductivity mass is 1.4, and α uses ⟨√m⟩² = 1.6. Summed over the polar modes, α is 3.97, and with a mean phonon of 37 meV the length √(ħ/2mω) is 7.9 Å. The polaron is bound by 155 meV, and its mass is 4.6. With the band's anisotropy, the coupling is taken to add to the polaron's mass as α = 4.68 would in a round band. By direction and band, the masses run from about 0.73 to 5.1 or more, so one mass stands for them only roughly. None of these numbers for the holes counts as a value, since in r²SCAN another valley at a point near k = (0.09, 0, 0.16), or a flat stretch of the band, lies within 0.05 eV of their edge, and the model leaves that out.", "The remaining notes are on the crystal's structure and ground state.", "Without spin–orbit coupling, a wide gap in r²SCAN of an oxide of Bi is typically within about 10% of the measured edge of absorption."]}, "run_times": {"this_property": ["r²SCAN DFPT Γ-point phonons, permittivity and Born charges with their ground state (10 atoms, 96 k-points, further k-points of its own for the field's response): 35 s on 16 vCPUs (AMD EPYC).", "r²SCAN single point with band energies (10 atoms, 48 k-points, bands at 56 k-points): 14 s on 4 vCPUs (AMD EPYC).", "r²SCAN single point with band energies (10 atoms, 48 k-points, bands at 197 k-points): 8 s on 16 vCPUs (AMD EPYC).", "r²SCAN single point with band energies, 3 runs (10 atoms, 48 k-points): from 5 s (bands at 1 k-point) to 6 s (bands at 10 k-points) on 4 vCPUs (AMD EPYC), summing to 16 s.", "Together these used 13 vCPU-minutes."]}}